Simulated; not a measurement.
{"formula": "Sc3In3TiS8", "space_group": "R-3m", "property": "dielectric response", "method": {"name": "r²SCAN perturbation theory, at 0 K", "program": "dft", "known_error": "In our tests against measurements, in r²SCAN, electronic permittivities were typically 5% off (81 crystals)."}, "notes": ["HSE06, or a U, can also open a gap in a crystal that is really a metal, and an insulator's response then doesn't apply to it."], "caution": "Some of these results are doubtful; see the notes after them.", "structure": {"cell": {"a": 7.357, "c": 22.138}, "sites": [["Sc", "9d", 0.5, 0, 0.5], ["In", "9e", 0.5, 0, 0], ["Ti", "3b", 0, 0, 0.5], ["S", "6c", 0, 0, 0.2313], ["S", "18h", 0.1592, 0.8408, 0.5638]], "relaxed_in": "r²SCAN", "starting_structure": "a calculated one from the Alexandria database"}, "values": {"static_permittivity": null, "electronic_permittivity": null, "ionic_permittivity": null, "refractive_index": null, "principal_refractive_indices": null, "birefringence": null, "reflectance_below_the_gap": null, "electronic_polarisability_Å3_per_formula_unit": null, "static_permittivity_tensor": null, "electronic_permittivity_tensor": null, "born_charges_e": null, "infrared_active_frequencies_cm-1": null, "permittivity_that_each_adds": null, "other_optical_frequencies_cm-1": null, "highest_polar_longitudinal_frequency_cm-1": null}, "ground_state": {"method": "r²SCAN", "program": "dft", "energy_above_hull_meV_per_atom": 56, "magnetic_order": "none"}, "notes_on_the_results": {"notes": ["No permittivity is given. In r²SCAN the crystal has no gap, so it screens a steady field completely.", "The crystal has no gap in r²SCAN, and a separate run found one of 0.32 eV in HSE06.", "The remaining notes are on the crystal's structure and ground state.", "The ground state's bands, in r²SCAN, touch or overlap only slightly, and that functional can close a real gap."]}}